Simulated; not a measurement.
{"series": "Wet etching by H₂O₂, keeping its O–O bond, with 3 further water molecules: M(OH)₃–NHM(OH)₃", "what_changes": "the element M", "about": "These values are gathered from the members' own records, and the series may have further members that aren't given here. A pair of members is compared in the methods that have both. The methods disagree on it if two put it in opposite orders, each by more than any stated margin, and it's otherwise too close to tell if one is within that margin. Signs are counted likewise. A percentage is null where the mean size is within the margin. Agreement between methods doesn't show that they're right.", "quantities": [{"quantity": "the free-energy barrier at 25 °C, in kJ/mol, as the largest rise from the separate reactants, their complex or an intermediate", "methods_and_checks": ["Each cluster is a free molecule, whose name gives the bond that breaks after a dash, or as atoms 1 and 2 of its SMILES, and one step's rate isn't a film's etch rate. The functionals' values are def2-TZVPD single points by PySCF 2.15.1, in SMD water unless another continuum is named, on B3LYP-D4's structures, which a learned potential proposed, and with B3LYP-D4's vibrations. Any CCSD(T) is Psi4 1.11's DLPNO, with MP2's correction to the basis limit and ωB97M-V's solvation. The separate reactants are the cluster alone, and the etchant with its waters, each at 1 mol/L but for water, which is pure. Every method's barrier is along the path whose top is the lowest found by ωB97M-V, though it may start from a minimum beside that path, and every method's highest free energy is on that same path, which needn't be the lowest by the other methods. These calculations missed their check against measurements. ωB97M-V's barriers are 13 kJ/mol (17%) off on average for molecules in water, and order 49 of 53 clearly different pairs rightly, but its differences are about as far off as the measured ones are large. Against films' etch rates it's 27 kJ/mol (30%) off for Si, Ge and their compounds, and 44 (54%) too low for metals' oxides. It orders only 24 of 35 clear pairs of films rightly, and wrongly makes nitride faster than silica in dilute HF, and Ge slower than Si in H₂O₂.", {"for": ["Sn(OH)₃–NHSn(OH)₃", "Ti(OH)₃–NHTi(OH)₃", "Zr(OH)₃–NHZr(OH)₃", "Hf(OH)₃–NHHf(OH)₃"], "about": "A metal starts with at most four neighbours here, fewer than it has in many solids, and so may react far more easily than its film. Its levels include its uptake of water, which is taken to be fast, so they aren't like for like with a nonmetal's. It can take up only the case's own few waters, which it shares with any second metal, so it may still have too few."}], "members": [{"member": "Ge(OH)₃–NHGe(OH)₃", "note": "Associative.", "ωB97M-V": 57.7, "PBE0-D3(BJ)": 50.6, "r²SCAN-D4": 33.3, "LC-ωPBE-D3(BJ)": 59.7, "ωB97M-V in C-PCM": 62.9}, {"member": "Sn(OH)₃–NHSn(OH)₃", "note": "Binding first.", "ωB97M-V": 58.9, "PBE0-D3(BJ)": 64.2, "r²SCAN-D4": 58.6, "LC-ωPBE-D3(BJ)": 63.6, "ωB97M-V in C-PCM": 61.6}, {"member": "Ti(OH)₃–NHTi(OH)₃", "note": "Binding first. The cluster's form has NH₂(Ti)(Ti) and O(Ti) in place of the named form's NH(Ti)(Ti) and OH(Ti), since none was found that is clearly lower by ωB97M-V.", "ωB97M-V": 31.6, "PBE0-D3(BJ)": 32.2, "r²SCAN-D4": 28.8, "LC-ωPBE-D3(BJ)": 35.6, "ωB97M-V in C-PCM": 23.0}, {"member": "Zr(OH)₃–NHZr(OH)₃", "note": "Binding first. The cluster's form has NH₂(Zr)(Zr) and O(Zr) in place of the named form's NH(Zr)(Zr) and OH(Zr), since none was found that is clearly lower by ωB97M-V.", "ωB97M-V": 58.6, "PBE0-D3(BJ)": 53.1, "r²SCAN-D4": 51.5, "LC-ωPBE-D3(BJ)": 61.2, "ωB97M-V in C-PCM": 67.1}, {"member": "Hf(OH)₃–NHHf(OH)₃", "note": "Binding first.", "ωB97M-V": 68.6, "PBE0-D3(BJ)": 63.4, "r²SCAN-D4": 62.3, "LC-ωPBE-D3(BJ)": 71.4, "ωB97M-V in C-PCM": 79.2}], "agreement": {"margin": 4.0, "all methods": {"on_each_member's_sign": {"agree": 5, "disagree": 0}, "on_each_pair's_order": {"agree": 6, "disagree": 1, "too_close_to_tell": 3}}, "PBE0-D3(BJ) against ωB97M-V": {"on_each_member's_sign": {"agree": 5, "disagree": 0}, "on_each_pair's_order": {"agree": 6, "disagree": 0, "too_close_to_tell": 4}, "mean_difference": -2.38, "mean_absolute_difference_as_percent_of_the_mean_size": 8.6, "mean_absolute_difference_in_changes_between_members_as_percent_of_their_mean_size": 41.1}, "r²SCAN-D4 against ωB97M-V": {"on_each_member's_sign": {"agree": 5, "disagree": 0}, "on_each_pair's_order": {"agree": 6, "disagree": 0, "too_close_to_tell": 4}, "mean_difference": -8.18, "mean_absolute_difference_as_percent_of_the_mean_size": 14.9, "mean_absolute_difference_in_changes_between_members_as_percent_of_their_mean_size": 69.8}, "LC-ωPBE-D3(BJ) against ωB97M-V": {"on_each_member's_sign": {"agree": 5, "disagree": 0}, "on_each_pair's_order": {"agree": 7, "disagree": 0, "too_close_to_tell": 3}, "mean_difference": 3.22, "mean_absolute_difference_as_percent_of_the_mean_size": 5.8, "mean_absolute_difference_in_changes_between_members_as_percent_of_their_mean_size": 9.0}, "ωB97M-V in C-PCM against ωB97M-V": {"on_each_member's_sign": {"agree": 5, "disagree": 0}, "on_each_pair's_order": {"agree": 7, "disagree": 0, "too_close_to_tell": 3}, "mean_difference": 3.68, "mean_absolute_difference_as_percent_of_the_mean_size": 12.9, "mean_absolute_difference_in_changes_between_members_as_percent_of_their_mean_size": 58.8}}}, {"quantity": "the path's highest free energy above the separate reactants at 25 °C, in kJ/mol", "methods_and_checks": ["Each cluster is a free molecule, whose name gives the bond that breaks after a dash, or as atoms 1 and 2 of its SMILES, and one step's rate isn't a film's etch rate. The functionals' values are def2-TZVPD single points by PySCF 2.15.1, in SMD water unless another continuum is named, on B3LYP-D4's structures, which a learned potential proposed, and with B3LYP-D4's vibrations. Any CCSD(T) is Psi4 1.11's DLPNO, with MP2's correction to the basis limit and ωB97M-V's solvation. The separate reactants are the cluster alone, and the etchant with its waters, each at 1 mol/L but for water, which is pure. Every method's barrier is along the path whose top is the lowest found by ωB97M-V, though it may start from a minimum beside that path, and every method's highest free energy is on that same path, which needn't be the lowest by the other methods. These calculations missed their check against measurements. ωB97M-V's barriers are 13 kJ/mol (17%) off on average for molecules in water, and order 49 of 53 clearly different pairs rightly, but its differences are about as far off as the measured ones are large. Against films' etch rates it's 27 kJ/mol (30%) off for Si, Ge and their compounds, and 44 (54%) too low for metals' oxides. It orders only 24 of 35 clear pairs of films rightly, and wrongly makes nitride faster than silica in dilute HF, and Ge slower than Si in H₂O₂.", {"for": ["Sn(OH)₃–NHSn(OH)₃", "Ti(OH)₃–NHTi(OH)₃", "Zr(OH)₃–NHZr(OH)₃", "Hf(OH)₃–NHHf(OH)₃"], "about": "A metal starts with at most four neighbours here, fewer than it has in many solids, and so may react far more easily than its film. Its levels include its uptake of water, which is taken to be fast, so they aren't like for like with a nonmetal's. It can take up only the case's own few waters, which it shares with any second metal, so it may still have too few."}], "members": [{"member": "Ge(OH)₃–NHGe(OH)₃", "ωB97M-V": 57.7, "PBE0-D3(BJ)": 50.6, "r²SCAN-D4": 33.3, "LC-ωPBE-D3(BJ)": 59.7, "ωB97M-V in C-PCM": 62.9}, {"member": "Sn(OH)₃–NHSn(OH)₃", "ωB97M-V": -34.8, "PBE0-D3(BJ)": -22.6, "r²SCAN-D4": -60.2, "LC-ωPBE-D3(BJ)": -27.2, "ωB97M-V in C-PCM": -39.3}, {"member": "Ti(OH)₃–NHTi(OH)₃", "ωB97M-V": -17.4, "PBE0-D3(BJ)": -6.0, "r²SCAN-D4": -21.6, "LC-ωPBE-D3(BJ)": -12.9, "ωB97M-V in C-PCM": -23.0}, {"member": "Zr(OH)₃–NHZr(OH)₃", "ωB97M-V": -118.0, "PBE0-D3(BJ)": -91.7, "r²SCAN-D4": -122.0, "LC-ωPBE-D3(BJ)": -108.6, "ωB97M-V in C-PCM": -163.2}, {"member": "Hf(OH)₃–NHHf(OH)₃", "ωB97M-V": -121.3, "PBE0-D3(BJ)": -95.2, "r²SCAN-D4": -128.3, "LC-ωPBE-D3(BJ)": -117.0, "ωB97M-V in C-PCM": -153.5}], "agreement": {"margin": 4.0, "all methods": {"on_each_member's_sign": {"agree": 5, "disagree": 0}, "on_each_pair's_order": {"agree": 9, "disagree": 1}}, "PBE0-D3(BJ) against ωB97M-V": {"on_each_member's_sign": {"agree": 5, "disagree": 0}, "on_each_pair's_order": {"agree": 9, "disagree": 0, "too_close_to_tell": 1}, "mean_difference": 13.8, "mean_absolute_difference_as_percent_of_the_mean_size": 23.8, "mean_absolute_difference_in_changes_between_members_as_percent_of_their_mean_size": 17.8}, "r²SCAN-D4 against ωB97M-V": {"on_each_member's_sign": {"agree": 5, "disagree": 0}, "on_each_pair's_order": {"agree": 9, "disagree": 0, "too_close_to_tell": 1}, "mean_difference": -13.0, "mean_absolute_difference_as_percent_of_the_mean_size": 18.6, "mean_absolute_difference_in_changes_between_members_as_percent_of_their_mean_size": 13.7}, "LC-ωPBE-D3(BJ) against ωB97M-V": {"on_each_member's_sign": {"agree": 5, "disagree": 0}, "on_each_pair's_order": {"agree": 9, "disagree": 0, "too_close_to_tell": 1}, "mean_difference": 5.56, "mean_absolute_difference_as_percent_of_the_mean_size": 8.0, "mean_absolute_difference_in_changes_between_members_as_percent_of_their_mean_size": 3.9}, "ωB97M-V in C-PCM against ωB97M-V": {"on_each_member's_sign": {"agree": 5, "disagree": 0}, "on_each_pair's_order": {"agree": 9, "disagree": 0, "too_close_to_tell": 1}, "mean_difference": -16.5, "mean_absolute_difference_as_percent_of_the_mean_size": 26.5, "mean_absolute_difference_in_changes_between_members_as_percent_of_their_mean_size": 28.0}}}, {"quantity": "the free energy of the whole reaction with the neutral reagent, between separate molecules with no explicit water at 25 °C, in kJ/mol", "methods_and_checks": ["Each cluster is a free molecule, whose name gives the bond that breaks after a dash, or as atoms 1 and 2 of its SMILES, and one step's rate isn't a film's etch rate. The functionals' values are def2-TZVPD single points by PySCF 2.15.1, in SMD water unless another continuum is named, on B3LYP-D4's structures, which a learned potential proposed, and with B3LYP-D4's vibrations. Any CCSD(T) is Psi4 1.11's DLPNO, with MP2's correction to the basis limit and ωB97M-V's solvation. The separate reactants are the cluster alone, and the etchant with its waters, each at 1 mol/L but for water, which is pure.", "Against eight measured equilibria, ωB97M-V's net reactions are 28 kJ/mol (109%) too favourable for the four in which HF replaces a borate's OH, and 6 (47%) off on average for the rest."], "members": [{"member": "Ge(OH)₃–NHGe(OH)₃", "ωB97M-V": -1.3, "PBE0-D3(BJ)": 1.8, "r²SCAN-D4": -6.9, "LC-ωPBE-D3(BJ)": 4.2, "CCSD(T)": -1.1, "ωB97M-V in C-PCM": -2.6}, {"member": "Sn(OH)₃–NHSn(OH)₃", "ωB97M-V": 1.9, "PBE0-D3(BJ)": 2.9, "r²SCAN-D4": -7.1, "LC-ωPBE-D3(BJ)": 7.2, "CCSD(T)": 5.2, "ωB97M-V in C-PCM": 1.8}, {"member": "Ti(OH)₃–NHTi(OH)₃", "note": "The form of [OH][Ti]([OH])([OH])[NH][Ti]([OH])([OH])[OH] that is used has NH₂(Ti)(Ti) and O(Ti) in place of the named form's NH(Ti)(Ti) and OH(Ti), since none was found that is clearly lower by ωB97M-V. The form of [NH2][Ti]([OH])([OH])[OH] that is used has NH₃(Ti) and O(Ti) in place of the named form's NH₂(Ti) and OH(Ti), since none was found that is clearly lower by ωB97M-V.", "ωB97M-V": -76.8, "PBE0-D3(BJ)": -71.7, "r²SCAN-D4": -86.7, "LC-ωPBE-D3(BJ)": -71.2, "CCSD(T)": -76.2, "ωB97M-V in C-PCM": -84.4}, {"member": "Zr(OH)₃–NHZr(OH)₃", "note": "The form of [OH][Zr]([OH])([OH])[NH][Zr]([OH])([OH])[OH] that is used has NH₂(Zr)(Zr) and O(Zr) in place of the named form's NH(Zr)(Zr) and OH(Zr), since none was found that is clearly lower by ωB97M-V. The form of [NH2][Zr]([OH])([OH])[OH] that is used has NH₃(Zr) and O(Zr) in place of the named form's NH₂(Zr) and OH(Zr), since none was found that is clearly lower by ωB97M-V.", "ωB97M-V": -77.3, "PBE0-D3(BJ)": -71.0, "r²SCAN-D4": -82.7, "LC-ωPBE-D3(BJ)": -72.8, "CCSD(T)": -83.9, "ωB97M-V in C-PCM": -86.3}, {"member": "Hf(OH)₃–NHHf(OH)₃", "ωB97M-V": -66.5, "PBE0-D3(BJ)": -58.6, "r²SCAN-D4": -69.7, "LC-ωPBE-D3(BJ)": -63.9, "CCSD(T)": -66.3, "ωB97M-V in C-PCM": -71.5}], "agreement": {"margin": 4.0, "all methods": {"on_each_member's_sign": {"agree": 3, "disagree": 2}, "on_each_pair's_order": {"agree": 8, "disagree": 0, "too_close_to_tell": 2}}, "PBE0-D3(BJ) against ωB97M-V": {"on_each_member's_sign": {"agree": 3, "disagree": 0, "too_close_to_tell": 2}, "on_each_pair's_order": {"agree": 8, "disagree": 0, "too_close_to_tell": 2}, "mean_difference": 4.68, "mean_absolute_difference_as_percent_of_the_mean_size": 10.5, "mean_absolute_difference_in_changes_between_members_as_percent_of_their_mean_size": 7.3}, "r²SCAN-D4 against ωB97M-V": {"on_each_member's_sign": {"agree": 3, "disagree": 0, "too_close_to_tell": 2}, "on_each_pair's_order": {"agree": 8, "disagree": 0, "too_close_to_tell": 2}, "mean_difference": -6.62, "mean_absolute_difference_as_percent_of_the_mean_size": 14.8, "mean_absolute_difference_in_changes_between_members_as_percent_of_their_mean_size": 7.3}, "LC-ωPBE-D3(BJ) against ωB97M-V": {"on_each_member's_sign": {"agree": 3, "disagree": 0, "too_close_to_tell": 2}, "on_each_pair's_order": {"agree": 8, "disagree": 0, "too_close_to_tell": 2}, "mean_difference": 4.7, "mean_absolute_difference_as_percent_of_the_mean_size": 10.5, "mean_absolute_difference_in_changes_between_members_as_percent_of_their_mean_size": 3.0}, "CCSD(T) against ωB97M-V": {"on_each_member's_sign": {"agree": 3, "disagree": 0, "too_close_to_tell": 2}, "on_each_pair's_order": {"agree": 8, "disagree": 0, "too_close_to_tell": 2}, "mean_difference": -0.46, "mean_absolute_difference_as_percent_of_the_mean_size": 4.9, "mean_absolute_difference_in_changes_between_members_as_percent_of_their_mean_size": 8.6}, "ωB97M-V in C-PCM against ωB97M-V": {"on_each_member's_sign": {"agree": 3, "disagree": 0, "too_close_to_tell": 2}, "on_each_pair's_order": {"agree": 8, "disagree": 0, "too_close_to_tell": 2}, "mean_difference": -4.6, "mean_absolute_difference_as_percent_of_the_mean_size": 10.3, "mean_absolute_difference_in_changes_between_members_as_percent_of_their_mean_size": 10.3}}}]}